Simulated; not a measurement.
{"formula": "ZrTiO4", "space_group": "P2/c", "property": "point defect", "of": {"defect": "Nb on Ti's site"}, "method": {"name": "r²SCAN supercell at one k-point, searched from several starting structures in PBEsol, relaxed in VASP, given its energies by single points in our DFT code, corrected for its size, and set against HSE06's band edges", "program": "VASP 6.6.1 for the supercells' structures, with our DFT code for their energies, our DFT code for the band edges and the permittivity, and pydefect 0.10.1 for the correction", "known_error": "Twenty donors' levels were 0.15 eV from measured ones on average, but the seven deeper than 0.1 eV were 0.4 off and the worst 1.4; formation energies were 0.5 eV off for Schottky and Frenkel pairs, nearly all in halides, and a like calculation of neutral oxygen vacancies was 0.8 eV off. All those tests but the oxygen vacancies' had VASP's energies for the supercells, and not our DFT code's. The cells weren't relaxed again in our DFT code, which would usually change the energies only slightly. A capture's relaxation and emission peak are more sensitive to that."}, "notes": ["Charges from +1 to −1 were calculated, in a supercell of 96 atoms whose images lie 10.4 Å apart. There, at one mean-value k-point, away from Γ, VASP relaxed ten defect structures with PBEsol, and then, with r²SCAN, the best at each charge that the defect held. A relaxation stops, often at its first step in the second functional, once it is predicted to gain under 4 meV more in the first or 8 meV in the second, and that gain is counted. One that runs out of steps may have up to 50 meV left. The size correction (after Kumagai and Oba) uses a static permittivity of 20 to 43 by axis.", "Only the nearest neighbours are listed, so longer bonds may be left out. In such a compound of Ti, HSE06's gap may be too wide as well as too narrow, and the levels' depths err with it. The edges' error also passes into the formation energies of charged states, and of those with a shallow or localised carrier.", "The remaining notes are on the crystal's structure and ground state.", "In a wide-gap oxide of Ti, V, Nb, Ta, Mo or W, the gap in r²SCAN is typically 0 to 15% below the measured edge of absorption, by our tests."], "caution": "Some of these results are doubtful; see the notes after them.", "structure": {"cell": {"a": 4.901, "b": 5.186, "c": 5.047, "beta": 97.34}, "sites": [["Zr", "2e", 0, 0.237, 0.25], ["Ti", "2f", 0.5, 0.6948, 0.25], ["O", "4g", 0.239, 0.0776, 0.5915], ["O", "4g", 0.2558, 0.4355, 0.9941]], "relaxed_in": "r²SCAN", "starting_structure": "a calculated one from the Alexandria database"}, "values": {"host_band_gap_eV": 4.74, "stable_charges": [1, 0], "further_charges_may_be_stable": true, "transition_levels": [{"charges": "+1/0", "above_valence_band_eV": 4.08, "below_conduction_band_eV": 0.67}], "formation_energy_with_fermi_level_at_valence_band_top_eV": {"+1": -3.37, "0": 0.71}, "formation_energy_with_fermi_level_in_mid_gap_eV": -0.99, "growth_for_these_energies": {"favours_the_defect": "most", "chemical_potentials_from_elements_at_0_K_eV": {"Nb": -2.4, "Ti": -3.81}, "in_equilibrium_with": ["solid TiO₂ from the Materials Project", "solid Ti₁₅NbO₃₂ from the Materials Project"]}, "unpaired_electrons": {"+1": 0, "0": 1}, "capture_of_a_carrier": {"charge_before": 0, "captures": "hole", "zero_phonon_line_eV": 4.08, "relaxation_energy_eV": 0.63, "mean_phonon_energy_meV": 83, "huang_rhys_factor": 7.6, "classical_barrier_to_nonradiative_capture_eV": 4.67, "emission_peak_if_radiative_eV": 3.44, "emission_width_at_300_K_eV": 0.56}}, "ground_state": {"method": "r²SCAN", "program": "our DFT code", "energy_above_hull_meV_per_atom": 5, "magnetic_order": "none"}, "notes_on_the_results": {"notes": ["Aligned by the mean electrostatic potential, HSE06's valence-band top lies 0.70 eV below r²SCAN's, and its conduction-band bottom 0.58 eV above r²SCAN's, whose gap is 3.46 eV with the supercell's settings. Unless it is said below, a deep level stays put while those edges move, so its depth changes by that edge's shift.", "The formation energies and levels are from single points in our DFT code with r²SCAN, at the same k-point, on the structures that VASP relaxed: the perfect cell's and the defect's at charges of +1 and 0. The elements' energies are our DFT code's too, as the chemical potentials are. The structures, the spins, the orbitals that decide which states count and the relaxation that follows a capture are VASP's. So are r²SCAN's own gap and band edges above, and the energy by which the perfect crystal traps a carrier, which therefore compares only roughly with the energies here.", "At a charge of +1, it has 6 O at 1.89 to 2.15 Å, where Ti had 6 O at 1.85 to 2.12 Å. At a charge of 0, with one unpaired electron and 73% of the atoms' spin on one Nb, it has 6 O at 1.94 to 2.22 Å, where Ti had 6 O at 1.85 to 2.12 Å.", "These energies put the crystal 5 meV per atom above its competing phases of other formulas, which is within the functional's error, so it is taken as level with them, which narrows the chemical potentials' range or fixes them.", "At a charge of 0 the defect can capture a hole from the valence-band top, which frees 4.08 eV. The atoms then move, by 1.2 amu^½ Å in mass-weighted distance, and give 0.63 eV to phonons, so the emission peaks at 3.44 eV. Of that relaxation, 0.26 eV is the correction for the cell's size, mostly for the ions' polarisation beyond it. The motion and its forces are only those within the cell. By the forces that set off that motion, the phonons' mean energy is 83 meV, and so the Huang–Rhys factor is 7.6. That makes the band 0.54 eV wide at half its height in the cold, and 0.56 eV at 300 K. The two states' parabolas cross 4.7 eV up, which is the classical barrier to capture without light. Any error in HSE06's gap passes into these energies. Stiff modes rule the phonons' mean energy, so the Huang–Rhys factor is a lower bound. This isn't the light of a transition within Nb's own d or f shells, which wasn't calculated. The hole is taken from its band's edge, though by this method it first traps itself in this crystal, by 0.42 eV, which would lower the zero-phonon line by as much. In our tests in GaN, this method's emission peaks were 0.15 to 0.9 eV too low.", "Where Nb has a partly filled d or f shell, its levels are less sure, since r²SCAN misplaces such a shell. At a charge of −1 the extra electrons spread widely from each of the search's usual starting structures that settled in PBEsol, whose conduction band lies too low. So four distorted starting structures were relaxed again at a k-point where that band lies 0.11 eV higher. None gave a settled structure with those electrons localised in the gap. A DX centre isn't ruled out.", "O₂ is taken as no richer than at 1000 K and 1 bar, and all else is at 0 K. With the Fermi level less than 3.37 eV above the valence-band top its energy is below zero, so it would form until it had pushed the Fermi level back."]}, "run_times": {"this_property": ["Our DFT code, r²SCAN single point (12 atoms, 90 k-points): 8 s on 4 vCPUs (AMD EPYC).", "Our DFT code, HSE06 single point with band energies (12 atoms, 40 k-points, bands at 6 k-points): 50 s on 16 vCPUs (AMD EPYC).", "Our DFT code, r²SCAN single point with band energies (12 atoms, 160 k-points, bands at 4 k-points): 12 s on 4 vCPUs (AMD EPYC).", "Our DFT code, r²SCAN DFPT Γ-point phonons, permittivity and Born charges with their ground state (12 atoms, 90 k-points, further k-points of its own for the field's response): 20 s on 16 vCPUs (AMD EPYC).", "pydefect, finite-size charge corrections, 11 runs: 2 to 4 s each on 4 vCPUs (AMD EPYC), summing to 32 s.", "Our DFT code, r²SCAN single point, 3 runs (96 atoms, 1 k-point): from 39 s to 3.1 min (spin-polarised) on 4 vCPUs (Intel Xeon), summing to 4.8 min.", "Its runs, timed or not, include those on the perfect crystal, and any on an element, but not those behind its hull of competing phases."]}}